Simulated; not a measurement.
{"formula": "LaCoGa2", "space_group": "Cmcm", "property": "relaxed structure and formation energy", "method": {"name": "r²SCAN", "program": "dft", "known_error": "On alloys and other crystals with few anions or none in our tests, it missed measured formation enthalpies by 0.05 eV per atom and volumes by 1.5% on average. Its competing phases and elements may have used any of our builds. Put on one zero, their energies agreed within 0.13 meV per atom in nine of ten, but about one magnetic run in fifty ended in another state."}, "notes": ["The hull is built from a list of measured and predicted phases of these elements, in the same method. Most of those were relaxed by a learned potential and then loosely by DFT, which in a few left the potential's cell as it was.", "In our tests the cohesive energies of 22 transition metals missed by 0.4 eV per atom on average, and a compound carries its elements' errors in proportion.", "The states at the Fermi level are averaged over about 0.1 eV.", "The formation energy is relative to double hcp La, ferromagnetic fcc Co (lower in r²SCAN than its usual form) and α-Ga.", "r²SCAN puts the magnetic metals Cr, Fe and Co too low in energy beside many of their compounds, so one that has been made can seem unstable, most of all where that element is among its competing phases. In our tests, the formation energies of CoSb, Co₂P, Zr₂Co, HfCo₂, FeGe, FeSi and Cr₃Si lay about 0.1 to 0.2 eV per atom above measured ones, but those of Pt's alloys with Cr or Fe (CrPt₃, FePt, FePt₃ and Fe₃Pt) lay about as far below."], "values": {"formation_energy_eV_per_atom": -0.453, "energy_above_hull_meV_per_atom": 162, "cohesive_energy_eV_per_atom": 4.04, "band_gap_eV": 0.0, "states_at_fermi_level_per_eV_per_atom": 0.58, "unenhanced_sommerfeld_coefficient_mJ_per_K2_per_mol_of_atoms": 1.36, "density_g_per_cm3": 7.49, "volume_Å3_per_atom": 18.69, "magnetic_order": "none", "dimensions_of_bonding": 3, "is_polar": false, "nearest_neighbours_Å": {"Co–Ga": 2.5, "La–Co": 2.6}, "neighbours": {"La": "3 Co (1 at 2.60 and 2 at 3.25 Å), 10 Ga (2 at 3.19, 4 at 3.24 and 4 at 3.35 Å) and 2 La at 3.69 Å", "Co": "6 Ga (4 at 2.50 and 2 at 2.51 Å) and 3 La (1 at 2.60 and 2 at 3.25 Å)", "Ga": "3 Co (2 at 2.50 and 1 at 2.51 Å), 3 Ga (2 at 2.73 and 1 at 2.78 Å) and 5 La (1 at 3.19, 2 at 3.24 and 2 at 3.35 Å)"}, "lowest_mixture_of_other_formulas": [{"formula": "LaGa2", "space_group": "P6/mmm", "share_of_atoms": 0.75, "formation_energy_eV_per_atom": -0.819, "structure_is_from": "the Materials Project"}, {"formula": "Co", "share_of_atoms": 0.25}], "energy_above_that_mixture_meV_per_atom": 162}, "structure": {"cell": {"a": 4.108, "b": 10.245, "c": 7.106}, "sites": [["La", "4c", 0, 0.0488, 0.25], ["Co", "4c", 0, 0.7951, 0.25], ["Ga", "8f", 0, 0.329, 0.0545]], "relaxed_in": "r²SCAN", "before_relaxation": {"source": "a guess, made by putting other elements into a known structure and scaling its cell", "space_group": "P2_1/m", "cell": {"a": 4.361, "b": 6.859, "c": 5.552, "beta": 112.34}, "sites": [["La", "2e", 0.0802, 0.25, 0.1613], ["Co", "2e", 0.7999, 0.25, 0.5909], ["Ga", "4f", 0.3659, 0.0539, 0.726]]}}, "notes_on_the_results": {"notes": ["DFT reaches this structure both by itself and after a learned potential has taken the relaxation's first steps. No distortion of lower symmetry was looked for, except any that an order of spins or orbitals brings, so the crystal may be unstable against one.", "The crystal's relaxation began in space group P2_1/m with 8 atoms in the primitive cell, and ended within 0.03 Å of the higher symmetry of space group Cmcm.", "Another structure of this formula, one built by analogy with a form of SmCoGa₂, in space group Cmmm, lies 61 meV per atom below the crystal. That structure has a formation energy of −0.514 eV per atom and 20.0 Å³ per atom, and is listed with 8 atoms in its primitive cell. On its own mesh of k-points, that structure's gap is zero in r²SCAN.", "No lower state came from starting with parallel or opposed spins."]}, "run_times": {"relaxation_and_ground_state": ["The learned potential PET-OMat, first guess at the structure, which DFT may not use (8 atoms): 11 s on 4 vCPUs (AMD EPYC).", "r²SCAN single point, 9 runs (8 atoms): from 9 s (240 k-points, light settings) to 82 s (210 k-points, spin-polarised, light settings) on 4 vCPUs, summing to 5.2 min.", "r²SCAN single point, 4 runs (16 atoms, spin-polarised, light settings): from 13 s (120 k-points) to 49 s (126 k-points) on 16 vCPUs (Intel Xeon), summing to 2.1 min.", "r²SCAN relaxation, 4 runs (8 atoms): from 26 s (108 k-points, spin-polarised, 10 steps) to 41 s (648 k-points, 7 steps) on 16 vCPUs (Intel Xeon), summing to 2.5 min.", "r²SCAN relaxation (8 atoms, 108 k-points, 2 steps): 17 s on 4 vCPUs (Intel Xeon).", "r²SCAN single point with band energies (8 atoms, 280 k-points, bands at 416 k-points): 12 s on 16 vCPUs (Intel Xeon).", "Together these used 99 vCPU-minutes."]}}